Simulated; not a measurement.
{"title": "Ge dissolved in Nb₄N₃", "series": ["Ge in conducting nitrides, between the sites", "Ge in conducting nitrides, on a metal's site", "Ge in conducting nitrides, on a non-metal's site", "Guests in Nb₄N₃, between the sites", "Guests in Nb₄N₃, on the N site", "Guests in Nb₄N₃, on the Nb site"], "method": "Plane-wave PAW DFT in our DFT code, in a neutral periodic cell of the ideal crystal, of fixed size, at 0 K, with no zero-point energy or spin–orbit coupling. The learned potential PET-OMat-S 1.0 proposed starting structures, and gives none of the values. r²SCAN relaxed them with quicker settings: a 2×2×2 k-mesh, a smearing of 0.2 eV, coarser grids, larger cores for a host's late metals, and plane waves that fade out around 390 eV. r²SCAN's energies are single points at those structures, on a 6×6×6 mesh (interpolated from a coarser one) with that cutoff at 510 eV and a search for lower electronic and magnetic states, and are extrapolated from a smearing of 0.1 eV to none. PBEsol, RPBE and optB86b-vdW gave single points on the coarse mesh, with spin only where r²SCAN has moments and with those structures stretched to each one's own lattice, and take r²SCAN's correction for the mesh.", "definitions": "A solution energy is that of putting one guest atom in the crystal, and is positive where that costs energy. The guest comes from diamond-cubic Ge. A removed host atom goes to a reservoir at either of two limits. Each is where the host meets that pure element (body-centred cubic Nb; N₂ gas) or, if that comes first, where the other element's vacancies cost nothing. Each method has its own limits, which are named as in r²SCAN. These are outer bounds, which ignore antisites, the host's other compounds and any that the guest would form. A relaxation volume is by how much the defect would swell the crystal at a fixed shape (which the bulk modulus also assumes), from the cell's pressure. The strain energy is roughly what that swelling would take off the solution energy, and hasn't been taken off. A route's highest saddle includes the making of any vacancy, and so is its activation energy in equilibrium, along its easiest direction. Routes and sites that aren't listed aren't compared, and may be lower.", "known_errors": "These solution energies haven't been checked against measurements. Interstitials' barriers in compounds haven't been checked against measurements. In compounds, activation energies were on average 51% off the measured ones, and 9 of 10 were too high. That misses our mark for the values. In tests, a final mesh 1.6 times as dense moved 9 solution energies by 0.03 eV on average (0.9% of their size, and 0.06 eV at most). Cells of twice the size moved 15 solution energies by 0.05 eV on average (1.4% of their size, and 0.19 eV at most). VASP in our DFT code's place moved 9 solution energies by 0.01 eV on average (0.3% of their size, and 0.03 eV at most).", "doubts": ["Some of these results are doubtful; see the notes after them."], "host": {"name": "Nb₄N₃", "structure": "Nb₄N₃ type, which is rock salt with ordered vacancies on a quarter of the nitrogen sites", "space_group": "I4/mmm (139)", "r²SCAN lattice constants, Å": [4.396, 4.396, 8.615], "r²SCAN bulk modulus, GPa": 299, "supercell": "112 sites, at least 12.31 Å from their images", "formation energy, eV per atom": {"r²SCAN": -1.13, "PBEsol": -1.17, "RPBE": -0.84, "optB86b-vdW": -1.16}, "r²SCAN mean Bader charges, e": {"Nb": 1.36, "N": -1.82}, "r²SCAN chemical potentials, in eV from the pure elements'": {"Nb-rich (where N vacancies cost nothing)": {"Nb": -0.1, "N": -2.51}, "N-rich (where Nb vacancies cost nothing)": {"Nb": -1.73, "N": -0.34}}}, "sites": {"on the Nb site": {"solution energy, eV": {"against pure Nb": {"r²SCAN": 3.02, "PBEsol": 3.12, "RPBE": 2.75, "optB86b-vdW": 3.01}, "Nb-rich (where N vacancies cost nothing)": {"r²SCAN": 2.92, "PBEsol": 3.11, "RPBE": 2.67, "optB86b-vdW": 2.99}, "N-rich (where Nb vacancies cost nothing)": {"r²SCAN": 1.29, "PBEsol": 1.07, "RPBE": 1.3, "optB86b-vdW": 0.98}}, "agreement": "r²SCAN, PBEsol, RPBE and optB86b-vdW put its value against pure Nb from 2.75 to 3.12 eV, a spread of 12% of r²SCAN's value.", "in r²SCAN": {"guest's nearest atoms' distances, Å": {"Nb": [2.44, 2.44, 2.44, 2.44, 2.74], "N": [2.77, 2.77, 2.77, 2.77]}, "guest's Bader charge, e": -0.54, "guest's Bader volume, Å³": 16.5, "guest's moment, μB": 0.0, "relaxation volume, Å³": 5.7, "those distances in the perfect crystal, Å": {"N": [2.2, 2.2, 2.2, 2.2, 2.23]}, "guest's distance from the site, Å": 1.45, "largest move of a host atom, Å": 0.17, "strain energy of the fixed cell, eV": 0.02, "atoms around the guest (x y z from it, Å)": "Nb 2.37 0.00 -0.61; Nb 0.00 2.37 -0.61; Nb -2.37 0.00 -0.61; Nb 0.00 -2.37 -0.61; Nb 0.00 0.00 -2.74; N 0.00 -2.29 1.56; N 2.29 0.00 1.56; N -2.29 0.00 1.56; N 0.00 2.29 1.56; N -2.22 -2.22 -0.64; N -2.22 2.22 -0.64; N 2.22 -2.22 -0.64; N 2.22 2.22 -0.64; Nb -2.17 -2.17 1.59; Nb 2.17 -2.17 1.59; Nb -2.17 2.17 1.59; Nb 2.17 2.17 1.59", "each Wyckoff site's energy over the lowest, with the quicker settings, eV": [["4c", 0.94], ["4e", 0.0]]}}, "on the N site": {"solution energy, eV": {"against pure N": {"r²SCAN": 5.97, "PBEsol": 6.02, "RPBE": 5.27, "optB86b-vdW": 5.96}, "Nb-rich (where N vacancies cost nothing)": {"r²SCAN": 3.45, "PBEsol": 3.3, "RPBE": 3.42, "optB86b-vdW": 3.28}, "N-rich (where Nb vacancies cost nothing)": {"r²SCAN": 5.62, "PBEsol": 6.02, "RPBE": 5.25, "optB86b-vdW": 5.96}}, "agreement": "r²SCAN, PBEsol, RPBE and optB86b-vdW put its value against pure N from 5.27 to 6.02 eV, a spread of 13% of r²SCAN's value.", "in r²SCAN": {"guest's nearest atoms' distances, Å": {"Nb": [2.41, 2.41, 2.41, 2.41, 2.44, 2.44], "N": [3.1, 3.1, 3.11, 3.11, 3.11, 3.11, 3.11, 3.11]}, "guest's Bader charge, e": -1.29, "guest's Bader volume, Å³": 16.7, "guest's moment, μB": 0.0, "relaxation volume, Å³": 14.2, "those distances in the perfect crystal, Å": {"Nb": [2.2, 2.2, 2.2, 2.2, 2.23, 2.23]}, "guest's distance from the site, Å": 0.0, "largest move of a host atom, Å": 0.21, "strain energy of the fixed cell, eV": 0.14, "atoms around the guest (x y z from it, Å)": "Nb 0.00 2.41 0.00; Nb 0.00 -2.41 0.00; Nb 2.41 0.00 0.00; Nb -2.41 0.00 0.00; Nb 0.00 0.00 -2.44; Nb 0.00 0.00 2.44; N -2.22 0.00 -2.17; N 0.00 2.22 -2.17; N -2.22 0.00 2.17; N 0.00 2.22 2.17; N 0.00 -2.22 2.17; N 0.00 -2.22 -2.17; N 2.22 0.00 -2.17; N 2.22 0.00 2.17", "each Wyckoff site's energy over the lowest, with the quicker settings, eV": [["2a", 0.0], ["4d", 0.8]]}}, "added, as an interstitial": {"solution energy, eV": {"r²SCAN": 3.74, "PBEsol": 3.38, "RPBE": 3.61, "optB86b-vdW": 3.4}, "agreement": "r²SCAN, PBEsol, RPBE and optB86b-vdW put it from 3.38 to 3.74 eV, a spread of 10% of r²SCAN's value.", "in r²SCAN": {"form": "The guest lies off the sites, 2.08 Å from the nearest.", "guest's nearest atoms' distances, Å": {"Nb": [2.39, 2.39, 2.44, 2.44, 2.44, 2.44], "N": [3.1, 3.1, 3.1]}, "guest's Bader charge, e": -0.99, "guest's Bader volume, Å³": 15.6, "guest's moment, μB": 0.0, "relaxation volume, Å³": 14.9, "atoms around the guest (x y z from it, Å)": "Nb -0.02 -0.03 -2.38; Nb -0.01 0.01 2.39; Nb 2.44 0.00 0.00; Nb 0.00 2.44 0.00; Nb 0.00 -2.44 0.00; Nb -2.44 0.00 0.00; N 2.21 0.00 2.17; N 0.00 2.21 -2.17; N 2.21 0.00 -2.17; N 0.00 2.22 2.17; N 0.00 -2.22 2.17; N -2.22 0.00 2.17; N 0.00 -2.23 -2.17; N -2.23 0.00 -2.17; N 2.21 2.21 0.00; N 2.21 -2.21 0.00; N -2.22 2.21 0.00; N -2.22 -2.21 0.00", "strain energy of the fixed cell, eV": 0.16}}}, "compared": {"Nb-rich (where N vacancies cost nothing)": {"lowest of these sites": {"r²SCAN": "Nb site", "PBEsol": "Nb site", "RPBE": "Nb site", "optB86b-vdW": "Nb site"}, "each route's highest saddle over the guest on its lowest site, eV": {"as an interstitial": {"r²SCAN": 4.79, "PBEsol": 4.33, "RPBE": 4.68, "optB86b-vdW": 4.41}, "by Nb vacancies": {"r²SCAN": 4.83, "PBEsol": 5.28, "RPBE": 4.31, "optB86b-vdW": 5.12}}, "lowest of these routes": {"r²SCAN": "as an interstitial", "PBEsol": "as an interstitial", "RPBE": "by Nb vacancies", "optB86b-vdW": "as an interstitial"}}, "N-rich (where Nb vacancies cost nothing)": {"lowest of these sites": {"r²SCAN": "Nb site", "PBEsol": "Nb site", "RPBE": "Nb site", "optB86b-vdW": "Nb site"}, "each route's highest saddle over the guest on its lowest site, or in a pair with a vacancy where that lies lower, eV": {"as an interstitial": {"r²SCAN": 6.85, "PBEsol": 6.43, "RPBE": 6.37, "optB86b-vdW": 6.68}, "by Nb vacancies": {"r²SCAN": 3.63, "PBEsol": 3.31, "RPBE": 3.26, "optB86b-vdW": 3.37}}, "such a pair's depth under the lowest site, with its vacancy paid for and with no clusters, eV": {"on Nb sites": {"r²SCAN": 0.43, "PBEsol": 0.06, "RPBE": 0.32, "optB86b-vdW": 0.26}}, "lowest of these routes": {"r²SCAN": "by Nb vacancies", "PBEsol": "by Nb vacancies", "RPBE": "by Nb vacancies", "optB86b-vdW": "by Nb vacancies"}}}, "notes_on_the_results": {"doubts": ["The route as an interstitial has doubts, which its own record lists."]}, "run_times": ["r²SCAN relaxation of the perfect supercell, in our DFT code (112 atoms): 61 s on 16 vCPUs (AMD EPYC).", "r²SCAN single points at the full cutoff, on the fine mesh with a search for lower electronic states, and on the coarse mesh, in our DFT code (112 atoms): 877 s on 16 vCPUs (AMD EPYC).", "single points in PBEsol, RPBE, optB86b-vdW, in our DFT code (112 atoms): 143 s on 8 vCPUs (AMD EPYC).", "relaxations of a reference crystal or molecule in each functional, in our DFT code, 8 runs (1 to 8 atoms): 7 to 106 s each on 8 vCPUs (AMD EPYC).", "a search for single sites' forms with the learned potential PET-OMat-S 1.0, which only proposes structures, 2 runs (112 atoms): 142 to 155 s each on 4 vCPUs (AMD EPYC).", "r²SCAN relaxations of one site, in our DFT code, 2 runs (112 atoms): 178 to 368 s each on 8 vCPUs (AMD EPYC 9755).", "r²SCAN single points at the full cutoff, on the fine mesh with a search for lower electronic states, and on the coarse mesh, in our DFT code, 6 runs (112 to 113 atoms): 40 to 44 s each on one H100.", "single points in PBEsol, RPBE, optB86b-vdW, in our DFT code, 3 runs (112 to 113 atoms): 10 to 22 s each on one H100.", "a search for forms and paths with the learned potential PET-OMat-S 1.0, which only proposes structures, 2 runs (113 atoms): 1,349 to 1,723 s each on 8 vCPUs (AMD EPYC, Intel Xeon).", "a stretch of the search for the lowest path, which is many r²SCAN relaxations and elastic bands, in our DFT code, 3 runs (113 atoms): 157 to 671 s each on one H100.", "a search for forms and paths with the learned potential PET-MAD-S 1.6, which only proposes structures (113 atoms): 5,506 s on 8 vCPUs (AMD EPYC)."]}